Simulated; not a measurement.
{"formula": "BaGa2SiSe6", "space_group": "P1", "property": "Bader charges", "method": {"name": "r²SCAN+rVV10, with Bader's analysis of the density", "program": "our DFT code", "known_error": "In our tests on over 100 crystals, our DFT code's and VASP's mean charges of an element differed by 0.01 e in the median, and by about 0.3 e at most, in perchlorates, where our DFT code's match a calculation with all the electrons."}, "notes": ["Sites are numbered by element in the order of the structure's list, and are given only where an element's atoms differ by 0.05 e or more.", "A Bader charge is not an oxidation state: in a salt it's usually smaller, and in an alloy it also counts how the atoms share the space.", "Our own script averages the atoms' charges, and gives any maximum of the density on a bond between two like atoms of a non-metal or metalloid to those atoms.", "The remaining notes are on the crystal's structure and ground state.", "The gap in r²SCAN+rVV10 is typically 20 to 30% too narrow, by our tests."], "values": {"mean_charges_e": {"Ba": 1.55, "Ga": 1.06, "Si": 2.23, "Se": -0.98}, "charges_of_unlike_sites_e": {"Se1": -1.06, "Se2": -1.05, "Se3": -1.05, "Se4": -0.86, "Se5": -1.04, "Se6": -0.86}, "mean_basin_volumes_Å3": {"Ba": 29.4, "Ga": 14.2, "Si": 8.2, "Se": 32.6}}, "structure": {"cell": {"a": 6.411, "b": 6.518, "c": 6.644, "alpha": 98.99, "beta": 103.7, "gamma": 98.1}, "sites": [["Ba", "1a", 0, 0, 0], ["Ga", "1a", 0.5352, 0.395, 0.8318], ["Ga", "1a", 0.7988, 0.5354, 0.423], ["Si", "1a", 0.3809, 0.8255, 0.5637], ["Se", "1a", 0.1252, 0.5983, 0.2958], ["Se", "1a", 0.244, 0.131, 0.5821], ["Se", "1a", 0.4367, 0.7412, 0.8892], ["Se", "1a", 0.5724, 0.2576, 0.1487], ["Se", "1a", 0.6999, 0.8804, 0.4719], ["Se", "1a", 0.8844, 0.4487, 0.7651]], "relaxed_in": "r²SCAN+rVV10", "starting_structure": "a calculated one from the Materials Project"}, "ground_state": {"method": "r²SCAN+rVV10", "program": "our DFT code", "energy_above_hull_meV_per_atom": 0, "magnetic_order": "none"}, "run_times": {"this_property": ["Our DFT code, r²SCAN+rVV10 single point with Bader charges (10 atoms, 168 k-points): 22 s on 16 vCPUs (AMD EPYC)."]}}